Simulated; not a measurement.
{"formula": "LaMgNiCd", "space_group": "Cmc2_1", "property": "optical response and colour of a metal", "method": {"name": "r²SCAN", "program": "dft", "known_error": "In our tests on 21 metals, its reflectance near 633 nm missed the measured one by 4 percentage points in the median, but by 19 to 28 in copper, TiN and AuAl₂, and in an earlier test by 38 in VN."}, "notes": ["The spectrum is that of independent particles, without local fields or spin–orbit coupling. The free electrons' damping isn't calculated, but taken as 0.1 eV. The transitions between bands are smeared by 0.1 eV, and their lifetimes, which would smooth peaks and dips, are left out.", "A reflectance is a flat surface's at normal incidence, and the colour is that of its mirror reflection in daylight. They and ε are means over polarisations. The film is free-standing and has that mean ε, and the sunlight is AM1.5G. The sphere is far smaller than the wavelength, and a value for a range is a mean over photon energy.", "r²SCAN misplaces the f levels of La, so the transitions from or to them are unreliable.", "The lowest plasmon is taken as the first energy at which ε₁ rises through zero with an ε₂ under 2, or under 5 if that zero is sharp. The strongest peak of energy loss can lie far higher. Over 8 eV ε₁ often grazes zero, so the plasmon can be many eV wide, and another zero could have counted. Its energy hasn't been tested against measurement."], "structure": {"cell": {"a": 4.363, "b": 9.851, "c": 8.114}, "sites": [["La", "4a", 0, 0.0523, 0], ["Mg", "4a", 0, 0.3391, 0.1997], ["Ni", "4a", 0, 0.2134, 0.5053], ["Cd", "4a", 0, 0.3487, 0.8022]], "relaxed_in": "r²SCAN", "starting_structure": "a calculated one from the Open Quantum Materials Database"}, "values": {"unscreened_plasma_energy_of_free_electrons_eV": 3.35, "least_unscreened_plasma_energy_over_polarisations_eV": 2.51, "polarisation_of_plasmon_and_onset": "along a", "lowest_plasmon_eV": 11.89, "interband_onset_eV": null, "reflectance_percent": {"450 nm": 59, "550 nm": 61, "633 nm": 57, "650 nm": 56}, "permittivity_at_633_nm": {"ε1": 1.5, "ε2": 27}, "interband_ε2": {"0.5 eV": 42, "0.75 eV": 36, "1 eV": 27, "1.25 eV": 25, "1.5 eV": 20, "2 eV": 27, "3 eV": 11, "5 eV": 4.9}, "colour_CIELAB": {"L*": 82, "a*": -3, "b*": 1, "C*": 3}, "sunlight_absorbed_by_an_opaque_piece_percent": 42, "daylight_through_a_10_nm_film_percent": 19, "width_of_hyperbolic_range_eV": 0.0, "absorption_of_a_small_sphere_in_water_um2_per_um3": {"400 to 700 nm": 16, "700 to 1350 nm": 5.7}, "mean_interband_ε2_from_800_to_2500_nm": 29}, "ground_state": {"method": "r²SCAN", "program": "dft", "energy_above_hull_meV_per_atom": 4, "magnetic_order": "none"}, "notes_on_the_results": {"notes": ["The free electrons' plasma energy is 3.35 eV (4.1 along a, 2.5 along b and 3.2 along c). The plasmon is given for light polarised along a, where the crystal conducts best. With the transitions between bands, the lowest plasmon lies at 11.89 eV, where that polarisation's ε₁ rises through zero and ε₂, with the free electrons' part, is 0.61.", "Up to 8 eV, the mean ε₂ of the transitions between bands has a local peak of 27 at 2.0 eV. For light polarised along a, the ε₂ of the transitions between bands is already over 1 at 0.3 eV, the lowest energy that is looked at, so no onset is given. A clear window, in which it stays under 1 just above the plasmon, is looked for only where the plasmon lies under 5 eV.", "At 633 nm, by axis, ε is −3.9 + 20i along a, 2.0 + 40i along b and 6.5 + 21i along c. Depending on the polarisation, it reflects 58% along a, 63% along b and 51% along c, a contrast of 13 points by the unrounded values.", "The absorption of a small sphere of it in water has no strong, clear peak between 0.5 and 5 eV, but rises to 102 μm² per μm³ by 5 eV. The sphere's plasmon needs ε₁ near −3.5 and a small ε₂.", "From 0.40 eV to 2.17 eV, ε₁ is negative for one polarisation and positive for another. But to count as hyperbolic it has to be larger in size than ε₂ in both, and no such range is 0.05 eV wide. Within that stretch it comes nearest at 0.95 eV, where ε is −9.4 + 31i along a, 15 + 32i along b and −12 + 24i along c."]}, "run_times": {"this_property": ["r²SCAN single point with independent-particle optics (8 atoms, 400 k-points, 200-point k-mesh for the optics, 144 bands, k·p interpolation between the k-points): 3.8 min on 4 vCPUs (Intel Xeon)."]}}